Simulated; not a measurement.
{"formula": "VMnRuGa", "space_group": "P4mm", "property": "magnetocrystalline anisotropy and orbital moments", "method": {"name": "r²SCAN with spin–orbit coupling, in the projected form, by second variation, summed by tetrahedra", "program": "dft", "known_error": "On 20 ferromagnetic metals in our tests, given their measured structures and orders, it had the measured easy direction for 16 and the anisotropy constant within a factor of two for 10, but another order can reverse its sign. r²SCAN has no unique form for spins that can tilt. On 60 random magnets with small cells, in the DFT code but with smearing, older PAW data and coarser k-meshes, the spin–orbit part in its multicollinear form, which we trust less, differed from the projected form's by a median of 21%, and had the other sign for 6. In the projected form, second variation came within 10% of self-consistent runs for 56 of the 58 of those that had both."}, "notes": ["In the calculated order, spins are opposed in all of the Mn–V pairs at 2.59 Å and in none of the Mn–Mn pairs at 3.10 Å. The real crystal's pattern can be another.", "The anisotropy is for 0 K, and includes the dipolar energy. We haven't tested the orbital moments against measurements.", "The remaining notes are on the crystal's structure and ground state.", "r²SCAN can give a metal moments that are too large, or that the real one lacks, and can choose the wrong order."], "caution": "Some of these results are doubtful; see the notes after them.", "values": {"anisotropy_constant_MJ_per_m3": -0.15, "anisotropy_energy_meV_per_magnetic_atom": -0.025, "easy_plane_at_right_angles_to": "c", "direction_is_clear_of_the_k_point_error": false, "spin_magnetisation_T": 0.44, "orbital_moments_μB": {"spins along c": {"V": 0.009, "Mn": 0.013, "Ru": 0.032, "Ga": -0.003}, "spins along a": {"V": -0.013, "Mn": 0.023, "Ru": 0.022, "Ga": -0.001}}}, "structure": {"cell": {"a": 3.103, "c": 5.657}, "sites": [["V", "1a", 0, 0, 0], ["Mn", "1b", 0.5, 0.5, 0.2423], ["Ru", "1b", 0.5, 0.5, 0.7432], ["Ga", "1a", 0, 0, 0.4968]], "relaxed_in": "r²SCAN", "starting_structure": "a calculated one from the Alexandria database"}, "ground_state": {"method": "r²SCAN", "program": "dft", "energy_above_hull_meV_per_atom": 95, "magnetic_order": "ferrimagnetic"}, "notes_on_the_results": {"notes": ["Spin–orbit coupling is added to the collinear state by second variation. In r²SCAN the spin moments within atomic spheres are V −1.41, Mn 3.30, Ru 0.33, Ga −0.04 μB. The magnetic atoms are taken to be those of V and Mn.", "The spins come out lying in the plane at right angles to c. Along c they cost 0.0253 meV per magnetic atom more, so K = −0.149 MJ/m³, to within about 0.084 from the k-points and how they are summed. K is too near its error, so which direction is easier isn't settled.", "In meV per magnetic atom, the energy along a less that along c is made of −0.0150 from spin–orbit coupling in second variation with smearing, +0.0126 from removing the smearing and −0.0229 from the dipolar fields between the atoms (without a sample's shape). Half the change in each element's spin–orbit energy is V −0.0834, Mn −0.0489, Ru +0.0885, Ga +0.0311. That splits what two elements cause together equally between them, and would add up to the first part if second order were exact. The shares leave out what removing the smearing adds, so they are at best a rough guide to which element causes the anisotropy.", "Orbital moments are means over a site's atoms, projected on orthogonalised (Löwdin) atomic orbitals, in second variation, and positive where parallel to the atom's spin.", "The anisotropy field 2|K|/M would be 0.85 T, but no field, magnetic hardness or energy product is given as a value, since K's sign isn't settled.", "The elements' parts nearly cancel, so second variation may be far off a self-consistent result.", "The dipolar part is summed over the spin density of the run without spin–orbit coupling. It leaves out each atom's field on itself, taking an atom to be all the points that lie nearest to it. With touching spheres as the atoms, it would be −0.0223 meV per magnetic atom, in place of −0.0229.", "In its projected form, r²SCAN sees the spin density only along the direction that is being tested, so a tilt of the spins away from that direction has no exchange field.", "The finest k-mesh has 23,328 points. The directions' energies are summed on it by tetrahedra, which have no smearing but converge more slowly with the k-mesh. The density, the spin and orbital moments and the elements' shares have a Gaussian smearing of 0.1 eV. The PAW data and the cutoff, of 528 eV, are the defaults of the DFT code."]}, "run_times": {"this_property": ["r²SCAN single point (4 atoms, 864 k-points, spin-polarised): 19 s on 4 vCPUs (Intel Xeon).", "NumPy and SciPy, dipolar sum over the spin density: 2 s on 4 vCPUs (Intel Xeon).", "r²SCAN single point with force-theorem magnetic anisotropy, continued from the converged state, 2 runs (4 atoms, 864 k-points, spin-polarised): 2.2 min (6,912-point k-mesh for the non-self-consistent bands) and 4.8 min (23,328-point k-mesh for the non-self-consistent bands) on 4 vCPUs (Intel Xeon).", "Together these used 29 vCPU-minutes."]}}